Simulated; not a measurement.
{"material": "amorphous Dy₀.₇Zr₀.₃O₁.₄₁N₀.₁₆ on InSb", "family": "amorphous insulators on silicon, germanium and other cubic channels", "design": {"channel": "InSb", "host": "Dy", "guest": "Zr", "share": 0.3, "nitrogen": 0.1}, "what": "one cell of amorphous Dy₀.₇Zr₀.₃O₁.₄₁N₀.₁₆", "formula": "Dy28Zr12N6O57", "method": "Quenched from the melt with the learned potential PET-MAD, which also gave the vibrations, and relaxed with its cell in r²SCAN (our DFT code). The gap with vibrations is from one snapshot, so its difference from the gap at rest is noisy. A gap is at Γ. It passes over one filled level for every 20 anions, and up to as many empty ones that are spread over fewer than ten atoms. The optical permittivity is from r²SCAN in VASP.", "check_against_measurements": {"summary": "This method failed its check, against internal photoemission from one group on 12 channels and photoemission from seven groups on silicon. Between channels, a change in the insulator's conduction edge over the channel's valence edge was 0.68 eV off (root mean square), where 0.5 was allowed and predicting no change gives 0.70. A change of insulator was 0.69 eV off for electrons, against 0.64, and 0.87 for holes, against 0.92. Without silica, both were about twice as far off as predicting no change. Against internal photoemission, the conduction edges of insulators other than silica lay 0.5 eV too low on silicon, on average, and 0.5 eV too high on germanium. Barriers for holes were 0.7 eV too high on average, and Al₂O₃'s and HfO₂'s on silicon 0.9 to 2.3 eV too high. Nine of the alloy channels weren't compared, SiGe among them. The channel's gap, which the barrier for electrons subtracts, is unchecked, as are the density, the permittivity and the bonds.", "properties": {}}, "known_limit": "Where our DFT code holds a lanthanide's 4f shell in the core, it uses pslibrary's PAW files with an added f projector. That projector was set by agreement with VASP, so a repeat in VASP isn't wholly independent.", "caveats": ["The learned potential treated Dy as Y. DFT has Dy with its 4f shell in the core, so the edges leave out any 4f levels.", "By our own rule, a cell is partly crystallised if its cations' strongest Bragg peak is over half a perfect crystal's. Glassy ones have 0.15 to 0.4 of it, and some lie between.", "The hybrid's gaps of these glasses can miss those of real films by about 2 eV either way. Silica's is 9.9 eV against a measured 8.9 (Afanas'ev and Stesmans, 2000)."], "quench_ps": 13.8, "partly_crystallised": false, "density_g_cm3": 7.125, "optical_permittivity_zz": 4.174, "gap_ev": {"r2scan": 3.381, "hse06": 4.279, "dielectric_dependent_pbe0": 4.931, "dielectric_dependent_pbe0_with_vibrations": 4.798}, "cations": {"Dy": {"anions_around": 6.179, "median_bond_angstrom": 2.289}, "Zr": {"anions_around": 5.833, "median_bond_angstrom": 2.123}}, "largest_force_left_ev_angstrom": 0.052, "structure_from_learned_potential": {"lattice_angstrom": [[11.62, 0.0, 0.0], [0.0, 11.62, 0.0], [0.0, 0.0, 11.62]], "sites_fractional": [["O", 0.4546, 0.1084, 0.9309], ["O", 0.177, 0.7486, 0.0933], ["Zr", 0.2436, 0.7192, 0.49], ["O", 0.2622, 0.4753, 0.0077], ["Dy", 0.084, 0.421, 0.9912], ["Zr", 0.5971, 0.5128, 0.8408], ["N", 0.2194, 0.2964, 0.3719], ["Dy", 0.4645, 0.6559, 0.3339], ["O", 0.8008, 0.763, 0.1626], ["O", 0.5777, 0.0767, 0.6608], ["Dy", 0.0154, 0.1107, 0.0072], ["O", 0.3561, 0.5923, 0.192], ["Zr", 0.098, 0.8041, 0.9348], ["O", 0.3283, 0.0072, 0.2261], ["O", 0.6782, 0.7438, 0.6668], ["Dy", 0.3789, 0.7552, 0.7829], ["Dy", 0.1078, 0.2555, 0.763], ["Dy", 0.214, 0.1657, 0.2103], ["O", 0.4764, 0.4117, 0.9093], ["Dy", 0.2793, 0.0746, 0.8936], ["O", 0.6731, 0.6496, 0.913], ["Zr", 0.8955, 0.3015, 0.4944], ["Zr", 0.2682, 0.4489, 0.2576], ["Dy", 0.4596, 0.2707, 0.0246], ["O", 0.3032, 0.8059, 0.3539], ["O", 0.4361, 0.7213, 0.9737], ["O", 0.0156, 0.6204, 0.9578], ["O", 0.8343, 0.1067, 0.0621], ["N", 0.0075, 0.7931, 0.783], ["N", 0.6979, 0.8883, 0.9748], ["Zr", 0.65, 0.9041, 0.6082], ["N", 0.9875, 0.8935, 0.0406], ["O", 0.2425, 0.2669, 0.8891], ["Dy", 0.974, 0.6746, 0.1392], ["N", 0.8922, 0.2222, 0.3387], ["O", 0.3045, 0.4034, 0.6394], ["O", 0.0482, 0.0769, 0.8197], ["O", 0.8126, 0.6589, 0.4231], ["O", 0.9622, 0.2776, 0.9097], ["O", 0.5189, 0.2989, 0.5286], ["Zr", 0.2992, 0.6405, 0.0372], ["Dy", 0.7948, 0.7673, 0.8197], ["Dy", 0.4291, 0.2571, 0.3777], ["Dy", 0.9007, 0.0357, 0.4194], ["O", 0.0605, 0.2726, 0.5812], ["O", 0.4106, 0.4536, 0.3705], ["O", 0.0182, 0.0201, 0.5687], ["Zr", 0.8221, 0.9264, 0.0894], ["O", 0.5973, 0.5852, 0.4537], ["Dy", 0.4038, 0.0094, 0.6158], ["Dy", 0.3079, 0.4586, 0.8178], ["O", 0.3553, 0.0877, 0.4487], ["O", 0.231, 0.8933, 0.8574], ["O", 0.8291, 0.3389, 0.1398], ["O", 0.2421, 0.0942, 0.6825], ["O", 0.4956, 0.8974, 0.7514], ["O", 0.3848, 0.6503, 0.5232], ["O", 0.098, 0.6295, 0.5832], ["Dy", 0.7341, 0.1694, 0.2179], ["Dy", 0.7231, 0.5145, 0.319], ["O", 0.7708, 0.9086, 0.4859], ["O", 0.7605, 0.9414, 0.7444], ["O", 0.636, 0.2376, 0.0661], ["Dy", 0.8763, 0.0802, 0.7218], ["O", 0.8714, 0.5993, 0.7246], ["O", 0.1991, 0.5668, 0.388], ["Zr", 0.9698, 0.3618, 0.2407], ["O", 0.6304, 0.4527, 0.681], ["Dy", 0.1699, 0.4227, 0.5147], ["Zr", 0.4596, 0.9755, 0.3276], ["O", 0.5541, 0.1208, 0.3003], ["Zr", 0.0358, 0.6167, 0.7563], ["O", 0.4478, 0.5801, 0.7522], ["O", 0.7673, 0.415, 0.4881], ["O", 0.0412, 0.7607, 0.3005], ["O", 0.0679, 0.2628, 0.1257], ["Dy", 0.9941, 0.6155, 0.4052], ["O", 0.6139, 0.6186, 0.2177], ["O", 0.3565, 0.2979, 0.1819], ["Dy", 0.7391, 0.5842, 0.5856], ["O", 0.728, 0.4152, 0.8981], ["Dy", 0.6082, 0.7383, 0.0645], ["O", 0.1867, 0.0594, 0.0544], ["O", 0.7359, 0.1731, 0.8258], ["O", 0.5478, 0.8369, 0.2583], ["O", 0.1032, 0.4825, 0.1784], ["O", 0.8971, 0.5363, 0.2449], ["Dy", 0.6091, 0.0211, 0.8602], ["Dy", 0.4695, 0.4808, 0.5662], ["Dy", 0.6536, 0.2502, 0.643], ["Dy", 0.1687, 0.1332, 0.4873], ["O", 0.228, 0.6555, 0.8574], ["Dy", 0.1726, 0.8869, 0.2335], ["O", 0.1009, 0.0438, 0.3294], ["O", 0.2701, 0.8437, 0.6174], ["O", 0.1052, 0.4499, 0.7935], ["O", 0.0003, 0.4282, 0.4142], ["Zr", 0.7832, 0.278, 0.9671], ["Dy", 0.7248, 0.8073, 0.3312], ["O", 0.7888, 0.9832, 0.2613], ["Dy", 0.1206, 0.9307, 0.6963], ["N", 0.8119, 0.1669, 0.5715], ["O", 0.5156, 0.9089, 0.4904]]}, "structure_after_r2scan": {"lattice_angstrom": [[11.775, 0.069, -0.124], [0.069, 11.281, -0.055], [-0.124, -0.055, 11.654]], "sites_fractional": [["O", 0.4454, 0.1231, 0.9406], ["O", 0.1738, 0.7457, 0.0811], ["Zr", 0.2508, 0.7296, 0.483], ["O", 0.2677, 0.464, 0.9971], ["Dy", 0.0909, 0.406, 0.9845], ["Zr", 0.5948, 0.5211, 0.8385], ["N", 0.2071, 0.3046, 0.3501], ["Dy", 0.4702, 0.6514, 0.3298], ["O", 0.8002, 0.7581, 0.1653], ["O", 0.5789, 0.0845, 0.6643], ["Dy", 0.0124, 0.1036, 0.0052], ["O", 0.3587, 0.5964, 0.1838], ["Zr", 0.0917, 0.8064, 0.9272], ["O", 0.3427, 0.0189, 0.2163], ["O", 0.6784, 0.7407, 0.6762], ["Dy", 0.3737, 0.7621, 0.7777], ["Dy", 0.1075, 0.2366, 0.7542], ["Dy", 0.2199, 0.1711, 0.1842], ["O", 0.4731, 0.413, 0.8949], ["Dy", 0.278, 0.0639, 0.9036], ["O", 0.6754, 0.6588, 0.912], ["Zr", 0.9065, 0.3017, 0.5035], ["Zr", 0.2647, 0.4561, 0.2544], ["Dy", 0.4702, 0.2872, 0.0311], ["O", 0.3141, 0.8187, 0.3504], ["O", 0.4355, 0.715, 0.9685], ["O", 0.0211, 0.6167, 0.9454], ["O", 0.8373, 0.1116, 0.0758], ["N", 0.0103, 0.7891, 0.7714], ["N", 0.6797, 0.9017, 0.9938], ["Zr", 0.644, 0.9062, 0.6194], ["N", 0.9598, 0.8823, 0.0134], ["O", 0.1911, 0.2363, 0.9261], ["Dy", 0.9787, 0.6748, 0.1316], ["N", 0.9063, 0.2142, 0.3551], ["O", 0.3148, 0.3992, 0.6294], ["O", 0.0369, 0.0625, 0.8126], ["O", 0.8175, 0.6565, 0.4234], ["O", 0.9366, 0.2623, 0.9022], ["O", 0.5264, 0.2998, 0.5188], ["Zr", 0.2984, 0.6361, 0.0274], ["Dy", 0.8029, 0.7683, 0.8258], ["Dy", 0.4267, 0.2569, 0.3718], ["Dy", 0.8886, 0.0285, 0.4453], ["O", 0.0769, 0.2713, 0.5714], ["O", 0.4044, 0.4568, 0.3726], ["O", 0.0497, 0.9919, 0.5264], ["Zr", 0.814, 0.9265, 0.0959], ["O", 0.6032, 0.5836, 0.45], ["Dy", 0.4019, 0.0247, 0.62], ["Dy", 0.311, 0.4664, 0.8043], ["O", 0.3491, 0.0934, 0.4492], ["O", 0.2303, 0.8849, 0.8514], ["O", 0.819, 0.3446, 0.1732], ["O", 0.2427, 0.0982, 0.7069], ["O", 0.4875, 0.9102, 0.7604], ["O", 0.3886, 0.6542, 0.5143], ["O", 0.1087, 0.6278, 0.5797], ["Dy", 0.7364, 0.168, 0.2352], ["Dy", 0.7377, 0.507, 0.3126], ["O", 0.7596, 0.9026, 0.4972], ["O", 0.7529, 0.9457, 0.7615], ["O", 0.6362, 0.2346, 0.0846], ["Dy", 0.856, 0.1, 0.7687], ["O", 0.8771, 0.5901, 0.7201], ["O", 0.1986, 0.5764, 0.3803], ["Zr", 0.9794, 0.3614, 0.2499], ["O", 0.6362, 0.4531, 0.6843], ["Dy", 0.1753, 0.4289, 0.5107], ["Zr", 0.4582, 0.9726, 0.3327], ["O", 0.558, 0.1188, 0.3131], ["Zr", 0.0398, 0.6092, 0.7502], ["O", 0.4485, 0.5847, 0.7416], ["O", 0.7665, 0.4041, 0.4897], ["O", 0.0483, 0.7679, 0.2871], ["O", 0.0545, 0.2588, 0.1214], ["Dy", 0.9993, 0.63, 0.4034], ["O", 0.6188, 0.6104, 0.2172], ["O", 0.3632, 0.3052, 0.1807], ["Dy", 0.743, 0.5838, 0.5828], ["O", 0.7101, 0.4274, 0.9331], ["Dy", 0.6045, 0.7375, 0.0658], ["O", 0.1745, 0.0204, 0.055], ["O", 0.7103, 0.1901, 0.8442], ["O", 0.5481, 0.833, 0.2638], ["O", 0.1054, 0.4822, 0.1665], ["O", 0.9109, 0.541, 0.2466], ["Dy", 0.5959, 0.0301, 0.8713], ["Dy", 0.4747, 0.4844, 0.5626], ["Dy", 0.6592, 0.257, 0.6344], ["Dy", 0.1627, 0.1326, 0.454], ["O", 0.2322, 0.6463, 0.8457], ["Dy", 0.1863, 0.8909, 0.2192], ["O", 0.12, 0.0538, 0.293], ["O", 0.2772, 0.8503, 0.6169], ["O", 0.1126, 0.4346, 0.7865], ["O", 0.9993, 0.4363, 0.4215], ["Zr", 0.7757, 0.284, 0.9887], ["Dy", 0.7231, 0.804, 0.333], ["O", 0.791, 0.9802, 0.2745], ["Dy", 0.1187, 0.9303, 0.6881], ["N", 0.8329, 0.1645, 0.5944], ["O", 0.5104, 0.9128, 0.5015]]}, "run_times": ["r²SCAN and HSE06 on the channel's crystal in our DFT code (8 atoms): 59 s on 16 vCPUs (AMD EPYC).", "melt, quench and vibrations of the glass with PET-MAD, 6 runs (103 atoms): 1,175 to 1,328 s each on 4 vCPUs (Intel Xeon).", "r²SCAN relaxation of the glass in our DFT code, 6 runs (103 atoms): 231 to 883 s each on 16 vCPUs (AMD EPYC, Intel Xeon).", "levels of the glass in our DFT code, once with HSE06 and twice with dielectric-dependent PBE0, 6 runs (103 atoms): 333 to 841 s each on 16 vCPUs (AMD EPYC, Intel Xeon).", "melt and quench of the insulator on the channel with PET-MAD, 10 runs (272 atoms): 705 to 1,383 s each on 16 vCPUs (AMD EPYC, Intel Xeon).", "r²SCAN relaxation of the stack in our DFT code, 10 runs (272 atoms): 564 to 2,180 s each on 16 vCPUs (Intel Xeon)."]}